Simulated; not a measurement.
{"formula": "LiAgMgF4", "space_group": "Imma", "property": "effective masses", "method": {"name": "r²SCAN without spin–orbit coupling or phonons, as the bare bands' conductivity masses, averaged over each edge's carriers at 300 K", "program": "The DFT code and BoltzTraP2 26.3.1", "known_error": "We have no test on bands as narrow as its holes', whose masses depend strongly on the functional, and whose real carriers often hop as small polarons, while in our tests the electrons' masses of 12 semiconductors were 8% off HSE06's."}, "notes": ["A carrier's mass is the harmonic mean over directions.", "The distance to the next band is the least at one k-point, among the states within 0.1 eV of the edge.", "A density-of-states mass gives the effective density of states at 300 K, and can lie under the conductivity mass where a band isn't parabolic.", "The remaining notes are on the crystal's structure and ground state.", "r²SCAN puts Cu's and Ag's filled d levels too high, so such a compound's gap is typically 1 to 2 eV too narrow, and can close."], "values": {"electron_mass_mₑ": 0.67, "electron_masses_by_direction_mₑ": {"along c": 0.63, "along b": 0.67, "along a": 0.72}, "electron_density_of_states_mass_mₑ": 0.66, "effective_density_of_conduction_states_at_300_K_per_cm3": 1.4e+19, "conduction_bottom_at": "Γ", "distance_to_the_next_conduction_band_eV": 4.08, "hole_mass_mₑ": 16, "hole_masses_by_direction_mₑ": {"along a": 8.8, "along c": 19, "along b": 42}, "hole_density_of_states_mass_mₑ": 13, "effective_density_of_valence_states_at_300_K_per_cm3": 1.1e+21, "valence_top_at": "Γ", "distance_to_the_next_valence_band_eV": 0.06}, "structure": {"cell": {"a": 5.695, "b": 6.268, "c": 9.798}, "sites": [["Li", "4c", 0.25, 0.25, 0.25], ["Ag", "4e", 0, 0.25, 0.6699], ["Mg", "4a", 0, 0, 0], ["F", "8h", 0, 0.0452, 0.2004], ["F", "8i", 0.2229, 0.25, 0.0019]], "relaxed_in": "r²SCAN", "starting_structure": "a calculated one from the Alexandria database"}, "ground_state": {"method": "r²SCAN", "program": "dft", "energy_above_hull_meV_per_atom": 82, "magnetic_order": "none"}, "run_times": {"this_property": ["r²SCAN single point with band energies (14 atoms, 72 k-points, bands at 58 k-points): 16 s on 4 vCPUs (Intel Xeon).", "r²SCAN single point with band energies, 4 runs (14 atoms, 72 k-points): from 5 s (bands at 88 k-points) to 20 s (bands at 320 k-points) on 16 vCPUs (Intel Xeon), summing to 44 s.", "BoltzTraP2, band interpolation and Boltzmann transport (14 atoms, 5 bands, 278 irreducible k-points): 11 s on 4 vCPUs (Intel Xeon).", "Together these used 14 vCPU-minutes."]}}